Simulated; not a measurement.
{"formula": "BaSr2MgCl8", "space_group": "P2/m", "property": "Bader charges", "method": {"name": "r²SCAN+rVV10, with Bader's analysis of the density", "program": "our DFT code", "known_error": "In our tests on over 100 crystals, our DFT code's and VASP's mean charges of an element differed by 0.01 e in the median, and by about 0.3 e at most, in perchlorates, where our DFT code's match a calculation with all the electrons."}, "notes": ["A Bader charge is not an oxidation state: in a salt it's usually smaller, and in an alloy it also counts how the atoms share the space.", "Our own script averages the atoms' charges, and gives any maximum of the density on a bond between two like atoms of a non-metal or metalloid to those atoms.", "The remaining notes are on the crystal's structure and ground state.", "The gap of a halide in r²SCAN+rVV10 is typically 25 to 35% too narrow, by our tests."], "structure": {"cell": {"a": 6.432, "b": 8.731, "c": 6.387, "beta": 89.99}, "sites": [["Ba", "1a", 0, 0, 0], ["Sr", "2l", 0.5, 0.2663, 0.5], ["Mg", "1b", 0, 0.5, 0], ["Cl", "2m", 0.257, 0, 0.6081], ["Cl", "2n", 0.2321, 0.5, 0.6733], ["Cl", "4o", 0.2309, 0.2901, 0.1405]], "relaxed_in": "r²SCAN+rVV10", "starting_structure": "a calculated one from the Alexandria database"}, "values": {"mean_charges_e": {"Ba": 1.63, "Sr": 1.64, "Mg": 1.75, "Cl": -0.83}, "mean_basin_volumes_Å3": {"Ba": 27.6, "Sr": 19.1, "Mg": 5.7, "Cl": 35.0}}, "ground_state": {"method": "r²SCAN+rVV10", "program": "our DFT code", "energy_above_hull_meV_per_atom": 102, "magnetic_order": "none"}, "run_times": {"this_property": ["Our DFT code, r²SCAN+rVV10 single point with Bader charges (12 atoms, 96 k-points): 6 s on 16 vCPUs (AMD EPYC)."]}}